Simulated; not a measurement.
{"formula": "SrPd4P2", "space_group": "Cmmm", "property": "Bader charges", "method": {"name": "r²SCAN, with Bader's analysis of the density", "program": "our DFT code", "known_error": "In our tests on over 100 crystals, our DFT code's and VASP's mean charges of an element differed by 0.01 e in the median, and by about 0.3 e at most, in perchlorates, where our DFT code's match a calculation with all the electrons."}, "notes": ["A Bader charge is not an oxidation state: in a salt it's usually smaller, and in an alloy it also counts how the atoms share the space.", "Our own script averages the atoms' charges, and gives any maximum of the density on a bond between two like atoms of a non-metal or metalloid to those atoms.", "Electrons between the atoms, as in an electride, count as an atom's unless the density has a maximum there."], "caution": "The crystal's structure or ground state is in some doubt; see the notes after the results.", "values": {"mean_charges_e": {"Sr": 1.41, "Pd": -0.19, "P": -0.33}, "mean_basin_volumes_Å3": {"Sr": 16.2, "Pd": 17.2, "P": 16.4}}, "structure": {"cell": {"a": 4.238, "b": 13.04, "c": 4.266}, "sites": [["Sr", "2a", 0, 0, 0], ["Pd", "4i", 0, 0.3254, 0], ["Pd", "4j", 0, 0.1787, 0.5], ["P", "4j", 0, 0.4081, 0.5]], "relaxed_in": "r²SCAN", "starting_structure": "a calculated one from the Alexandria database"}, "ground_state": {"method": "r²SCAN", "program": "our DFT code", "energy_above_hull_meV_per_atom": 57, "magnetic_order": "none"}, "notes_on_the_results": {"notes": ["The remaining notes are on the crystal's structure and ground state.", "The crystal lies 57 meV per atom above another structure of this formula, one built by analogy with a form of CePt₄P₂, in space group Pnma."]}, "run_times": {"this_property": ["Our DFT code, r²SCAN single point with Bader charges (7 atoms, 756 k-points): 34 s on 4 vCPUs (Intel Xeon)."]}}